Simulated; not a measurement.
{"formula": "SrWN3", "space_group": "C2/m", "property": "lattice thermal conductivity", "of": {"temperature_K": 300}, "method": {"name": "the phonons' Boltzmann equation with three-phonon, four-phonon and isotope scattering, and wave-like tunnelling between branches, on forces from r²SCAN", "program": "The DFT code, phono3py 4.13 and FourPhonon 1.3, with our own scripts for the force constants", "known_error": "In our test of r²SCAN near 300 K on 44 crystals that are bonded in three dimensions, it lay typically 13% above single crystals' measured values and 50% above polycrystals', and one in ten was off by a factor of 2."}, "notes": ["The crystal is taken as perfectly ordered, and any mixing of its elements on one kind of site, as in a solid solution, would usually lower the conductivity, and greatly if their masses differ widely.", "The conductivity is a mean over directions, for the perfect lattice as it is at 0 K, whether or not that survives to this temperature.", "The force constants were fitted to the forces in 142 randomly displaced supercells, with Born charges found by perturbation theory with r²SCAN.", "The strongest bonds set the cubic forces' share, which says little of a loosely held atom.", "The carriers' medians are weighted by the heat that each mode carries, and that of the free path needn't be the product of the other two. These medians follow whichever modes still carry the heat, so more scattering can raise them.", "The carriers' speed along a direction is only its part that way, and the figures that name no direction are of the mean.", "Branches are counted from the lowest at each wavevector.", "The phonons' mesh has 910 wavevectors, and a listed mode's share of the heat is that of all its equivalent wavevectors together. The modes nearest Γ also stand for the longer waves that the mesh misses, so their shares, and those of the lowest frequencies, depend on the mesh.", "Tunnelling between branches is in the conductivity, and is left out of the shares of the heat and of the medians.", "Wavevectors q are in the reciprocal axes of the conventional cell.", "The values leave out spin–orbit coupling.", "The remaining notes are on the crystal's structure and ground state.", "The gap in r²SCAN is typically 20 to 30% too narrow, by our tests."], "structure": {"cell": {"a": 12.266, "b": 3.813, "c": 6.681, "beta": 103.6}, "sites": [["Sr", "4i", 0.1171, 0, 0.3356], ["W", "4i", 0.348, 0, 0.1301], ["N", "4i", 0.1796, 0, 0.9758], ["N", "4i", 0.3458, 0, 0.3947], ["N", "4i", 0.5022, 0, 0.1067]], "relaxed_in": "r²SCAN", "starting_structure": "a calculated one from the Alexandria database"}, "values": {"conductivity_W_per_m_K": 7.9, "conductivity_by_axis_W_per_m_K": {"a": 5.3, "b": 11, "c": 7.7}, "isotopically_pure_conductivity_W_per_m_K": 8.0, "conductivity_in_100_nm_grains_W_per_m_K": 5.2, "conductivity_by_axis_within_one_100_nm_grain_W_per_m_K": {"a": 3.4, "b": 7.5, "c": 4.7}, "frequency_below_which_heat_is_carried_in_100_nm_grains_cm-1": {"50%": 79, "90%": 185}, "percent_of_heat_by_the_lowest_three_branches_in_100_nm_grains": 63, "lattice_thermal_diffusivity_mm2_per_s": 3.9, "isochoric_heat_capacity_MJ_per_m3_K": 2.03, "heat_carriers": {"median_free_path_nm": 40, "median_speed_km_per_s": 2.5, "median_lifetime_ps": 14, "percent_of_heat_capacity_that_carries_half_the_heat": 1.6}, "heat_carriers_along_the_best_direction": {"median_speed_km_per_s": 2.2, "median_lifetime_ps": 12, "percent_of_heat_capacity_that_carries_half_the_heat": 1.3}, "heat_carriers_along_the_worst_direction": {"median_speed_km_per_s": 1.7, "median_lifetime_ps": 14, "percent_of_heat_capacity_that_carries_half_the_heat": 0.75}, "frequency_below_which_heat_is_carried_cm-1": {"50%": 60, "90%": 152}, "percent_of_heat_by_frequency_cm-1": {"0 to 50": 40, "50 to 100": 37, "100 to 150": 13, "150 to 200": 4, "200 to 250": 0, "250 to 300": 1, "over 300": 5}, "percent_of_heat_by_branch": {"1": 25, "2": 27, "3": 23, "4": 4, "5": 4, "6": 2, "7 to 30": 16}, "modes_that_carry_the_most_heat": [{"branch": 3, "at": "q = (0, 1/13, 0)", "equivalent_wavevectors": 2, "frequency_cm-1": 39, "speed_km_per_s": 5.6, "lifetime_ps": 46, "percent_of_heat": 2.2}, {"branch": 1, "at": "q = (0, 1/13, 0)", "equivalent_wavevectors": 2, "frequency_cm-1": 16, "speed_km_per_s": 2.4, "lifetime_ps": 200, "percent_of_heat": 1.8}, {"branch": 1, "at": "q = (1/5, 0, 0)", "equivalent_wavevectors": 2, "frequency_cm-1": 15, "speed_km_per_s": 2.8, "lifetime_ps": 190, "percent_of_heat": 1.7}, {"branch": 2, "at": "q = (1/5, 1/13, 0)", "equivalent_wavevectors": 4, "frequency_cm-1": 23, "speed_km_per_s": 3.1, "lifetime_ps": 69, "percent_of_heat": 1.6}, {"branch": 2, "at": "q = (1/5, 0, 0)", "equivalent_wavevectors": 2, "frequency_cm-1": 18, "speed_km_per_s": 3.3, "lifetime_ps": 130, "percent_of_heat": 1.6}, {"branch": 3, "at": "q = (1/5, 1/13, 0)", "equivalent_wavevectors": 4, "frequency_cm-1": 49, "speed_km_per_s": 5.6, "lifetime_ps": 21, "percent_of_heat": 1.6}, {"branch": 3, "at": "q = (0, 0, 1/7)", "equivalent_wavevectors": 2, "frequency_cm-1": 37, "speed_km_per_s": 4.9, "lifetime_ps": 41, "percent_of_heat": 1.5}, {"branch": 1, "at": "q = (0, 0, 1/7)", "equivalent_wavevectors": 2, "frequency_cm-1": 20, "speed_km_per_s": 2.7, "lifetime_ps": 120, "percent_of_heat": 1.4}], "heat_capacity_weighted_anharmonic_linewidth_percent_of_frequency": 1.7, "cubic_forces_at_classical_thermal_displacements_percent_of_harmonic": 14, "four_phonon_percent_of_heat_carrying_phonons_scattering": 4, "tunnelling_percent_of_conductivity": 2}, "ground_state": {"method": "r²SCAN", "program": "dft", "energy_above_hull_meV_per_atom": 71, "magnetic_order": "none"}, "notes_on_the_results": {"notes": ["The conductivity would be 5% higher without four-phonon scattering, and 1% lower in the relaxation-time approximation.", "Our own correction for the longest sound waves, which phono3py's mesh samples poorly, gives 11% of the conductivity.", "The grains' walls are taken to scatter every phonon. The conductivity in grains includes 0.19 W/(m K) of tunnelling, which was calculated again with the walls' scattering added to the modes' widths. The values by axis within one grain include tunnelling.", "By the fitted force constants, the lowest optical mode at Γ is 87 cm⁻¹, moving the atoms mostly along b, with 74% of its kinetic energy on W and 21% on Sr; and the lowest mode of the waves that double the cell, at q = (0, 0, 1/2), is 58 cm⁻¹, moving the atoms mostly along a, with 71% of its kinetic energy on W, 15% on Sr and 14% on N. A mode can be low because its atoms are heavy, so these shares needn't show which atom is held most loosely.", "A separate calculation of its harmonic spectrum, by frozen waves, found no imaginary mode at its own wavevectors.", "The remaining notes are on the crystal's structure and ground state.", "Another structure of this formula, one from the Materials Project in space group P1, lies 20 meV per atom below the crystal."]}, "run_times": {"this_property": ["Drawing of randomly displaced supercells: 3 s on 4 vCPUs (AMD EPYC).", "r²SCAN single point, 106 runs: from 5 s (50 atoms, 2×2×2 k-mesh) to 34 s (40 atoms, 18 k-points) on 16 vCPUs, summing to 18 min.", "r²SCAN single point, 40 runs: from 18 s (30 atoms, 12 k-points) to 55 s (30 atoms, 20 k-points) on 4 vCPUs (Intel Xeon), summing to 18 min.", "r²SCAN DFPT permittivity and Born charges with their ground state (10 atoms, 108 k-points, further k-points of its own for the field's response): 23 s on 16 vCPUs (Intel Xeon).", "phono3py and FourPhonon, phonon Boltzmann transport with three-phonon scattering and randomly sampled four-phonon processes, after a fit of force constants to given forces (10 atoms, 910 three-phonon q-points): 4.5 min on 16 vCPUs (AMD EPYC).", "Together these used 7.3 vCPU-hours."]}}